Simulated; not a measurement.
{"series": "Co(Me-amd)2* + H* → Co(Me-amd)* + HMe-amd* (HMe-amd is N,N'-dimethylacetamidine, C4H10N2) (Me-amd is N,N'-dimethylacetamidinate, C4H9N2), on the clean faces of conductors", "what_changes": "the face", "about": "These values are gathered from the members' own records, and the series may have further members that aren't given here. A pair of members is compared in the methods that have both. The methods disagree on it if two put it in opposite orders, each by more than any stated margin, and it's otherwise too close to tell if one is within that margin. Signs are counted likewise. A percentage is null where the mean size is within the margin. Agreement between methods doesn't show that they're right.", "quantities": [{"quantity": "the reaction's energy, in eV", "methods_and_checks": ["Plane-wave PAW DFT. rev-vdW-DF2 made the structures and vibrations, from starts that learned potentials proposed, and r²SCAN+rVV10, optB88-vdW and RPBE are single points on those structures. optB88-vdW is close kin to rev-vdW-DF2, so their agreement shows little, and RPBE has no dispersion, so it binds large fragments too weakly. A star marks what is adsorbed. Each fragment is alone in its cell on a clean face, where a film that grows is crowded and rough. Energies are electronic, with no zero-point energy unless they say so. Against 9 binding energies of H, O and small molecules on Ru, Rh and Ir, derived from measurements, the mean absolute error was 0.33 eV (29% of the mean size) in rev-vdW-DF2, 0.49 (43%) in r²SCAN+rVV10, 0.33 (29%) in optB88-vdW and 0.29 (25%) in RPBE. In rev-vdW-DF2, all of them were too strong. RPBE's error is mostly that of NH₃ and two alkanes, which it binds too weakly or not at all. In rev-vdW-DF2, 7 differences between them of over 0.2 eV (0.61 on average) were 25% off, and 100% had the right sign. So rev-vdW-DF2 missed our pass mark (0.2 eV and 25%, with differences under 50% off and 85% right in sign). Trends between faces are barely tested. No measured case had a halogen, a precursor or a large ligand, or was on Mo or a compound. In all 26 whole reactions that were checked against tabulated enthalpies (of metal halides, carbonyls and RuO₄), all four methods put the way from the gaseous precursor to the film too far uphill, by a mean 1.6 to 1.9 eV a molecule (47% to 57% of the mean size). Their spread doesn't show this error, and how it's shared among the steps is unknown."], "members": [{"member": "Co(0001)", "note": "Co(Me-amd)2* changes the cell's moment by -1.3 μB in rev-vdW-DF2, but by +1.2 in r²SCAN+rVV10, so their magnetic states may differ.", "rev-vdW-DF2": 0.54, "r²SCAN+rVV10": 0.25, "optB88-vdW": 0.5, "RPBE": -0.04}, {"member": "CoAl(110)", "note": "Co(Me-amd)* has a moment, but r²SCAN+rVV10 would make the whole slab a magnet. So that method ran without spin, and its energy includes rev-vdW-DF2's change with spin, of -0.36 eV.", "rev-vdW-DF2": 0.52, "optB88-vdW": 0.49, "RPBE": 0.13}, {"member": "CoSi(100)", "note": "Co(Me-amd)2* has a moment, but r²SCAN+rVV10 would make the whole slab a magnet. So that method ran without spin, and its energy includes rev-vdW-DF2's change with spin, of -0.06 eV. Co(Me-amd)* has a moment, but r²SCAN+rVV10 would make the whole slab a magnet. So that method ran without spin, and its energy includes rev-vdW-DF2's change with spin, of -0.04 eV.", "rev-vdW-DF2": 0.25, "r²SCAN+rVV10": 0.29, "optB88-vdW": 0.34, "RPBE": 0.38}, {"member": "CoSi₂(110)", "rev-vdW-DF2": -2.24, "r²SCAN+rVV10": -2.14, "optB88-vdW": -2.19, "RPBE": -2.82}, {"member": "CoSi₂(111)", "rev-vdW-DF2": -0.71, "r²SCAN+rVV10": -0.61, "optB88-vdW": -0.7, "RPBE": -1.32}]}, {"quantity": "the barrier, as the rise from the reactants to the highest of them, the top and the products, in eV", "methods_and_checks": ["Plane-wave PAW DFT. rev-vdW-DF2 made the structures and vibrations, from starts that learned potentials proposed, and r²SCAN+rVV10, optB88-vdW and RPBE are single points on those structures. optB88-vdW is close kin to rev-vdW-DF2, so their agreement shows little, and RPBE has no dispersion, so it binds large fragments too weakly. A star marks what is adsorbed. Each fragment is alone in its cell on a clean face, where a film that grows is crowded and rough. Energies are electronic, with no zero-point energy unless they say so. Against 15 barriers of small molecules on Ru, Rh, Ir and NiAl, derived from measurements (three are those of functionals that match molecular beams, one of them RPBE), the mean absolute error was 0.41 eV (46% of the mean size) in rev-vdW-DF2, 0.50 (55%) in r²SCAN+rVV10, 0.35 (39%) in optB88-vdW and 0.16 (18%) in RPBE. On average rev-vdW-DF2 put the 7 from the gas 0.56 eV (77%) too low, the 5 splittings on the surface 0.29 eV (31%) too low and the 3 recombinations 0.28 eV (22%) too high. In rev-vdW-DF2, 29 differences between them of over 0.2 eV (0.87 on average) were 58% off, and 86% had the right sign. So rev-vdW-DF2 missed our pass mark (0.2 eV and 25%, with differences under 50% off and 85% right in sign). RPBE met it. Trends between faces are barely tested. No measured case had a halogen, a precursor or a large ligand, or was on Mo or a silicide. In all 26 whole reactions that were checked against tabulated enthalpies (of metal halides, carbonyls and RuO₄), all four methods put the way from the gaseous precursor to the film too far uphill, by a mean 1.6 to 1.9 eV a molecule (47% to 57% of the mean size). Their spread doesn't show this error, and how it's shared among the steps is unknown."], "members": [{"member": "Co(0001)", "note": "Co(Me-amd)2* changes the cell's moment by -1.3 μB in rev-vdW-DF2, but by +1.2 in r²SCAN+rVV10, so their magnetic states may differ. The top changes the cell's moment by -0.1 μB in rev-vdW-DF2, but by +2.3 in r²SCAN+rVV10, so their magnetic states may differ.", "rev-vdW-DF2": 1.95, "r²SCAN+rVV10": 1.79, "optB88-vdW": 1.93, "RPBE": 1.48}, {"member": "CoAl(110)", "note": "Co(Me-amd)* has a moment, but r²SCAN+rVV10 would make the whole slab a magnet. So that method ran without spin, and its energy includes rev-vdW-DF2's change with spin, of -0.36 eV. On a rigid slab the saddle has no imaginary mode, so its lowest one is left out of the rates. The top has a moment, but r²SCAN+rVV10 would make the whole slab a magnet. So that method ran without spin, and its energy includes rev-vdW-DF2's change with spin, of -0.36 eV. The top had the program's warning on its electronic state: unconfirmed state. ", "rev-vdW-DF2": 2.0, "optB88-vdW": 1.92, "RPBE": 1.56}, {"member": "CoSi(100)", "note": "Co(Me-amd)2* has a moment, but r²SCAN+rVV10 would make the whole slab a magnet. So that method ran without spin, and its energy includes rev-vdW-DF2's change with spin, of -0.06 eV. Co(Me-amd)* has a moment, but r²SCAN+rVV10 would make the whole slab a magnet. So that method ran without spin, and its energy includes rev-vdW-DF2's change with spin, of -0.04 eV. The top has a moment, but r²SCAN+rVV10 would make the whole slab a magnet. So that method ran without spin, and its energy includes rev-vdW-DF2's change with spin, of -0.04 eV. ", "rev-vdW-DF2": 1.28, "r²SCAN+rVV10": 1.33, "optB88-vdW": 1.32, "RPBE": 1.24}, {"member": "CoSi₂(110)", "rev-vdW-DF2": 1.08, "r²SCAN+rVV10": 1.28, "optB88-vdW": 1.12, "RPBE": 1.01}, {"member": "CoSi₂(111)", "rev-vdW-DF2": 0.78, "r²SCAN+rVV10": 0.87, "optB88-vdW": 0.83, "RPBE": 0.77}]}]}